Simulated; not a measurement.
{"formula": "CsPbCl3", "space_group": "Pnma", "property": "relaxed structure and formation energy", "method": {"name": "r²SCAN+rVV10", "program": "dft", "known_error": "On compounds with a large volume per atom in our tests, it missed measured formation enthalpies by 0.06 eV per atom and volumes by 1.7% on average. Its competing phases and elements may have used any of our builds. Put on one zero, their energies agreed within 0.13 meV per atom in nine of ten, but about one magnetic run in fifty ended in another state."}, "notes": ["A learned potential took the relaxation's first steps, and DFT finished it. No distortion of lower symmetry was looked for, except any that an order of spins or orbitals brings, so the crystal may be unstable against one.", "The values with spin–orbit coupling rest on a further run, with no atom moved. All the others leave it out. In our tests on four compounds of Pb, formation energies lay 0.12 eV per atom below measured enthalpies on average without the coupling, and 0.03 below with it.", "The hull is built from a list of measured and predicted phases of these elements, in the same method. Most of those were relaxed by a learned potential and then loosely by DFT, which in a few left the potential's cell as it was.", "Without spin–orbit coupling, which lowers free atoms of Tl, Pb, Bi and Po, the cohesive energy is too high.", "A label such as Cl1 counts that element's sites, in the structure's order.", "The formation energy is relative to bcc Cs, fcc Pb and Cl₂ molecules.", "Without spin–orbit coupling, the gap in r²SCAN+rVV10 of a halide of Tl or Pb is typically about 10% too narrow.", "With spin–orbit coupling a gap in r²SCAN+rVV10 is usually too narrow, so it needn't be nearer the real one than the gap without."], "values": {"formation_energy_eV_per_atom": -1.827, "energy_above_hull_meV_per_atom": 10, "cohesive_energy_eV_per_atom": 3.39, "band_gap_eV": 2.73, "gap_is_direct": true, "least_direct_gap_eV": 2.73, "density_g_per_cm3": 4.29, "volume_Å3_per_atom": 34.56, "magnetic_order": "none", "formation_energy_with_spin_orbit_eV_per_atom": -1.766, "band_gap_with_spin_orbit_eV": 1.59, "least_direct_gap_with_spin_orbit_eV": 1.59, "dimensions_of_bonding": 3, "is_polar": false, "nearest_neighbours_Å": {"Pb–Cl": 2.85, "Cs–Cl": 3.48}, "neighbours": {"Cs": "9 Cl at 3.48 to 4.24 Å [1 more Cl at 4.59 Å]", "Pb": "6 Cl (2 at 2.85 and 4 at 2.86 Å) [PbCl₆ octahedron]", "Cl1": "2 Pb at 2.85 Å (160° apart) and 3 Cs (1 at 3.51, 1 at 3.53 and 1 at 4.24 Å)", "Cl2": "2 Pb at 2.86 Å (152° apart) and 3 Cs (1 at 3.48, 1 at 3.77 and 1 at 3.79 Å)"}, "lowest_mixture_of_other_formulas": [{"formula": "CsPb2Cl5", "space_group": "I4/mcm", "share_of_atoms": 0.686, "formation_energy_eV_per_atom": -1.71, "structure_is_from": "the Materials Project"}, {"formula": "Cs4PbCl6", "space_group": "R-3c", "share_of_atoms": 0.314, "formation_energy_eV_per_atom": -2.113, "structure_is_from": "the Materials Project"}], "energy_above_that_mixture_meV_per_atom": 10}, "measured": ["Measured: density 4.24 g/cm³ (orthorhombic, 298 K).", "Measured on CsPbCl3 (Pm-3m): volume 35.22 Å³/atom (diffraction)."], "structure": {"cell": {"a": 8.013, "b": 11.23, "c": 7.682}, "sites": [["Cs", "4c", 0.0592, 0.25, 0.4824], ["Pb", "4a", 0, 0, 0], ["Cl", "4c", 0.4925, 0.25, 0.5655], ["Cl", "8d", 0.2011, 0.5343, 0.6971]], "relaxed_in": "r²SCAN+rVV10", "before_relaxation": {"source": "a calculated one from the Open Quantum Materials Database", "space_group": "Pnma", "cell": {"a": 8.006, "b": 11.329, "c": 7.885}, "sites": [["Cs", "4c", 0.043, 0.25, 0.4942], ["Pb", "4a", 0, 0, 0], ["Cl", "4c", 0.4836, 0.25, 0.5604], ["Cl", "8d", 0.2017, 0.53, 0.7005]]}}, "notes_on_the_results": {"notes": ["Through its 6 Cl, Pb shares corners with 6 Pb (Pb–Cl–Pb 152 to 160°). That count leaves out Cs.", "Another structure of this formula, one built by analogy with a form of RbPbCl₃, in space group Cmcm, lies 3 meV per atom above the crystal, which counts as a tie, and its volume is about 5% smaller.", "Another structure of this formula, one from the Materials Project in space group Pm-3m, lies 18 meV per atom above the crystal.", "The relaxed crystal is itself among the listed phases, one built by analogy with a form of CsPbBr₃.", "No moments survive from a start with parallel spins.", "The band gap is direct, at Γ."]}, "run_times": {"relaxation_and_ground_state": ["r²SCAN+rVV10 single point, 2 runs (20 atoms): 12 s (72 k-points) and 13 s (18 k-points, spin-polarised) on 16 vCPUs (AMD EPYC).", "r²SCAN+rVV10 single point (20 atoms, 8 k-points): 11 s on 4 vCPUs (AMD EPYC).", "r²SCAN+rVV10 relaxation (20 atoms, 18 k-points, 6 steps): 15 s on 16 vCPUs (AMD EPYC).", "r²SCAN+rVV10 single point with band energies, 4 runs (20 atoms, 18 k-points): from 7 s (bands at 8 k-points) to 22 s (bands at 60 k-points) on 16 vCPUs (AMD EPYC), summing to 46 s.", "r²SCAN+rVV10+SOC single point with band energies, 2 runs (20 atoms, 8 k-points): 20 s (bands at 10 k-points) and 25 s (with a search for the band edges over many further k-points) on 16 vCPUs (AMD EPYC).", "Together these used 36 vCPU-minutes."]}}